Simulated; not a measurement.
{"step": "Si–Cl + H₂O → Si–OH + HCl", "site": "a dangling bond on Si, backed by two Si and one Ge (a model of the Pb1 centre)", "place": "1.0 Å into the Si₀.₇₅Ge₀.₂₅ from interface 1, strained Si₀.₇₅Ge₀.₂₅(001) under SiO₂", "stack": "SiO₂ on strained Si₀.₇₅Ge₀.₂₅(001)", "series": ["water at one passivated site (at H109, a dangling bond on Si, backed by two Si and one Ge (a model of the Pb1 centre)) in a stack of SiO₂ on strained Si₀.₇₅Ge₀.₂₅(001), by the passivant", "the step X–Cl + H₂O → X–OH + HCl (X is the site's own atom), at the dangling bonds in a stack of SiO₂ on strained Si₀.₇₅Ge₀.₂₅(001)"], "model": "The clean cell has 208 atoms and is 10.9 × 10.9 Å in the plane. It repeats 18 Å of Si₀.₇₅Ge₀.₂₅ and 12 Å of amorphous SiO₂, with no vacuum. In the plane the Si₀.₇₅Ge₀.₂₅ has r²SCAN's lattice constant of Si (a = 5.444 Å). The alloy is ordered, but its atoms that bond to the film's anions are all Si, and so are those that bear H. Its band edges are those of a 16-atom cell of another order, which in r²SCAN lay within 0.06 eV (about 10% of the gap) of the mean of six random 64-atom ones. The film is one small, fully bonded network of about 2.2 g/cm³, which stands in for the glass. The channel's atoms with one, two and three bonds to O number 2, 5 and 2 at interface 1, and 2, 5 and 0 at interface 2. The cell has the bonds of a model of SiO₂ on Si(001). That is one of 48 networks that were annealed by switching bonds under a model of springs, with six H atoms on chosen sorts of site. The learned potential PET-MAD relaxed the lowest, and r²SCAN chose among eight for a low energy, a clean gap, a small field in the channel and a usual density. The cell was aged until 47 anneals and pushes with PET-MAD proposed nothing that r²SCAN put 0.01 eV lower. r²SCAN then relaxed its atoms and its period. A real interface has many local structures, and this is only one. The disorder of so small a cell leaves a built-in field of about 0.5 V/nm in the film, in HSE06, which shifts its levels with depth. The alloy's order has two planes of pure Si and two of half Ge in turn, which a trend with depth will follow. The three planes beside interface 2 have no Ge.", "method": "Plane-wave PAW DFT in our DFT code, with waves that fade out about a cutoff of 510 eV and end at 561, the one k-point (¼, ¼, ¼) and 0.01 eV of Gaussian smearing. A model of springs sketched routes for this step, with its possible partners and the sides from which they meet. PET-MAD and another learned potential followed those, and proposed 2 routes. The meta-GGA r²SCAN took a single point at each one's top, and relaxed the ends of each, with all atoms free in a fixed lattice. It ran a climbing-image nudged elastic band of five inner images on 2 of them, and the one with about the lowest top is given, with a preference for the named bonds and for low ends. The screened hybrid HSE06 then relaxed that route's ends and band again. The values in the double range-separated hybrid HISS are single points on HSE06's structures. The values in r²SCAN+rVV10 and the GGA RPBE are single points on r²SCAN's structures. The periodic images of each stage's fitted dipole are removed by this study's own model of layered dielectrics. Every functional's start, top and end were solved with a search for lower electronic states. This is one step at one site of one model, and another mechanism can be lower. The energies have no vibrations, tunnelling or temperature.", "known_errors": "Against 10 measured activation energies of H₂'s reaction with dangling bonds and of the H's loss, with zero-point terms, HSE06 was 0.35 eV off on average (16% of their size). That missed our marks, but beat predicting no change between like cases. The others' mean misses were: HISS 0.36 eV (17%), r²SCAN 0.39 eV (18%). At the Si and Ge of a channel, its barriers counted from H₂ in the gas were on average 0.33 eV too low (21%), and its energies to free an H atom 0.48 eV too high (18%). Some of the measured barriers count from H₂ dissolved in the oxide, which could move that first error by 0.1 eV (6%) either way. Those are all in Si, SiGe, SiC or SiO₂, and no other material's, passivant's or step's energy was checked. In 162 cases drawn at random, a wider search from another seed found a top over 0.1 eV lower in r²SCAN for 11, by up to 1.05 eV (65% of its barrier). In 124 cases, VASP's r²SCAN barrier on the same structures differed by 0.01 eV on average (0.9%). A site alone was relaxed once from the clean stack's structure, with no search for lower forms. ", "notes": ["In r²SCAN the program warned that an end may lie above its minimum, which would make the barrier from it too low."], "conventions": "The reaction energy is the end's less the start's. Each is this route's own local minimum, with the reactants or the products side by side, and their lowest form can lie well under it. Atoms keep their numbers in the clean stack, but for added ones and the site's own H, which follow those, and z runs across the layers. Each near atom is given in one periodic image, so a bond may cross the cell's edge. An IAO charge is an atom's charge in our DFT code's intrinsic atomic orbitals.", "bonds_in_HSE06": {"broken": ["Si102–Cl209", "O210–H212"], "formed": ["Si102–O210", "Cl209–H212"]}, "barrier_eV": {"HSE06": 1.24, "HISS": 1.3, "r²SCAN": 1.18, "r²SCAN+rVV10": 1.14, "RPBE": 1.42}, "reverse_barrier_eV": {"HSE06": 0.67, "HISS": 0.76, "r²SCAN": 0.67, "r²SCAN+rVV10": 0.65, "RPBE": 0.71}, "reaction_energy_eV": {"HSE06": 0.57, "HISS": 0.55, "r²SCAN": 0.51, "r²SCAN+rVV10": 0.49, "RPBE": 0.71}, "eV over the neutral passivated site alone and H₂O in the gas": {"start": {"HSE06": -0.13, "HISS": -0.17, "r²SCAN": -0.33, "r²SCAN+rVV10": -0.53, "RPBE": 0.14}, "top": {"HSE06": 1.11, "HISS": 1.13, "r²SCAN": 0.84, "r²SCAN+rVV10": 0.61, "RPBE": 1.56}, "end": {"HSE06": 0.44, "HISS": 0.37, "r²SCAN": 0.17, "r²SCAN+rVV10": -0.04, "RPBE": 0.85}}, "agreement_of_the_functionals": {"spread_of_the_barrier": "0.28 eV, or 23% of HSE06's barrier", "all_give_the_reaction_energy_one_sign": true}, "paths": {"HSE06": {"distance_along_it_angstrom": [0.0, 3.13, 6.55, 10.81, 14.71, 17.08, 19.83], "uncorrected_energy_eV": [0.0, -0.02, 0.05, 0.54, 1.16, 1.24, 0.57], "lengths_angstrom": {"Si102–Cl209": [2.08, 2.08, 2.08, 2.08, 2.14, 2.35, 3.31], "Si102–O210": [5.95, 6.99, 5.53, 4.88, 3.31, 1.92, 1.66], "Cl209–H212": [3.47, 4.27, 3.08, 3.53, 2.09, 2.13, 1.32], "O210–H212": [0.96, 0.96, 0.96, 0.96, 0.96, 0.97, 1.59]}}, "r²SCAN": {"distance_along_it_angstrom": [0.0, 3.19, 6.63, 10.68, 13.3, 15.54, 17.6], "uncorrected_energy_eV": [0.0, -0.02, 0.32, 0.88, 1.18, 1.08, 0.5], "lengths_angstrom": {"Si102–Cl209": [2.09, 2.09, 2.09, 2.13, 2.17, 2.78, 3.32], "Si102–O210": [5.92, 6.92, 5.33, 4.11, 2.42, 1.83, 1.67], "Cl209–H212": [3.44, 4.22, 3.05, 2.18, 2.4, 1.81, 1.33], "O210–H212": [0.96, 0.96, 0.96, 0.97, 0.96, 1.04, 1.59]}}}, "hydrogen's_vibrations_in_r²SCAN": {"moving_atoms_with_all_others_held": ["H212"], "harmonic_modes_per_cm": {"start": [391, 1197, 3645], "top": [486, 1108, 3682], "end": [643, 678, 2213]}, "note": "The top's unstable mode needs atoms that are held here, so it isn't among these, and the top's zero-point term keeps a mode too many.", "zero_point_energy_to_add_eV": {"barrier": {"H": 0.003, "D": 0.002}, "reverse_barrier": {"H": 0.108, "D": 0.076}, "reaction_energy": {"H": -0.105, "D": -0.074}}}, "rates": {"about": "Estimates as (kT/h) exp(−barrier/kT), with any zero-point term above, and with no entropy or tunnelling. They are for atoms that already lie as at that end, so the supply of a reactant isn't in them. A barrier under 0.15 eV has none, nor has a path with no top between its ends, or an end that is held or that lies over a dip. The isotope ratio is from the harmonic partition functions of the modes above. An error of 0.1 eV is a factor of 18 at 125 °C, and of 6 at 400 °C.", "forward at 125 °C": {"log10_per_second": {"HSE06": -2.8, "HISS": -3.6, "r²SCAN": -2.1, "r²SCAN+rVV10": -1.5, "RPBE": -5.1}, "spread_in_decades": 3.6, "rate_over_that_with_D_for_every_moving_H": 1.0}, "forward at 400 °C": {"log10_per_second": {"HSE06": 3.8, "HISS": 3.4, "r²SCAN": 4.3, "r²SCAN+rVV10": 4.6, "RPBE": 2.5}, "spread_in_decades": 2.1, "rate_over_that_with_D_for_every_moving_H": 1.0}, "reverse at 125 °C": {"log10_per_second": {"HSE06": 3.1, "HISS": 1.9, "r²SCAN": 3.1, "r²SCAN+rVV10": 3.3, "RPBE": 2.6}, "spread_in_decades": 1.4, "rate_over_that_with_D_for_every_moving_H": 0.4}, "reverse at 400 °C": {"log10_per_second": {"HSE06": 7.3, "HISS": 6.6, "r²SCAN": 7.3, "r²SCAN+rVV10": 7.5, "RPBE": 7.0}, "spread_in_decades": 0.9, "rate_over_that_with_D_for_every_moving_H": 0.6}}, "electrons_in_HSE06": {"gap of Si₀.₇₅Ge₀.₂₅, eV": 0.91, "start": {"iao_charges": {"Cl209": -0.25, "O210": -0.79, "H211": 0.4, "H212": 0.39, "Si102": 0.23}}, "top": {"iao_charges": {"Cl209": -0.4, "O210": -0.64, "H211": 0.42, "H212": 0.41, "Si102": 0.4}}, "end": {"iao_charges": {"Cl209": -0.23, "O210": -0.8, "H211": 0.38, "H212": 0.24, "Si102": 0.46}}}, "ends_in_HSE06": {"start": [{"atom": "Cl209", "bonds_angstrom": {"Si102": 2.082}}, {"atom": "O210", "bonds_angstrom": {"H211": 0.958, "H212": 0.962}, "bond_angles_degrees": [105.2]}, {"atom": "H211", "bonds_angstrom": {"O210": 0.958}}, {"atom": "H212", "bonds_angstrom": {"O210": 0.962}}, {"atom": "Si102", "bonds_angstrom": {"Cl209": 2.082, "Si97": 2.339, "Si94": 2.346, "Ge91": 2.375}, "bond_angles_degrees": [86.3, 109.0, 109.6, 113.0, 113.4, 124.0]}], "end": [{"atom": "Cl209", "bonds_angstrom": {"H212": 1.324}}, {"atom": "O210", "bonds_angstrom": {"H211": 0.973, "Si102": 1.663}, "bond_angles_degrees": [120.2]}, {"atom": "H211", "bonds_angstrom": {"O210": 0.973}}, {"atom": "H212", "bonds_angstrom": {"Cl209": 1.324}}, {"atom": "Si102", "bonds_angstrom": {"O210": 1.663, "Si94": 2.339, "Si97": 2.354, "Ge91": 2.398}, "bond_angles_degrees": [91.3, 107.1, 110.3, 110.8, 116.4, 120.8]}]}, "near_atoms_in_HSE06_angstrom": {"start": {"H212": [0.78, 1.73, 2.73], "O210": [-0.07, 1.63, 3.18], "H211": [-0.29, 0.71, 3.09], "Cl209": [0.38, 0.59, -0.52], "Si102": [0.43, 0.2, -2.57], "O173": [-0.34, -2.19, 1.21], "O177": [1.89, -0.83, 1.55], "O152": [-2.35, 1.27, -0.46], "Si138": [1.26, -2.13, 0.88], "O197": [1.61, -2.14, -0.7], "Si97": [2.03, -1.42, -2.08], "O191": [-0.3, 3.3, -0.38], "Si125": [-1.84, 2.8, -0.16], "O171": [-2.97, -1.26, -1.09], "Si123": [-3.49, 0.13, -0.43], "Si124": [3.01, -0.04, 2.38], "O166": [2.74, 1.59, 2.24], "O201": [-2.06, 3.04, 1.43], "Si94": [-1.4, -0.63, -3.78], "O108": [3.5, -0.73, -2.11], "Ge91": [1.32, 2.08, -3.71], "O193": [-2.8, 1.26, 3.38], "O149": [-1.01, -2.32, 3.75], "O107": [2.3, -2.57, -3.18], "O157": [4.46, -0.33, 1.75], "O190": [2.17, 3.91, -1.11], "Si137": [-2.71, 2.81, 2.91], "O114": [2.84, -0.57, 3.89], "Si99": [2.91, 3.27, -2.4], "O208": [4.12, 2.3, -1.87], "Si126": [3.52, 2.73, 3.1], "O153": [-2.06, 3.69, 4.11], "O147": [2.53, 3.35, 4.21]}, "top, those over 0.1 Å from the start": {"H212": [0.0, 0.0, 0.0], "O210": [-0.47, -0.36, -0.77], "H211": [-0.73, -1.28, -0.61], "Cl209": [1.72, 1.12, -0.56], "Si102": [0.48, 0.2, -2.34], "O173": [-0.28, -2.32, 1.17], "O177": [1.84, -0.92, 1.72], "Si138": [1.35, -2.23, 0.96], "O197": [1.74, -2.13, -0.59], "Si97": [2.13, -1.41, -2.0], "O171": [-3.08, -1.19, -1.16], "Si124": [3.0, -0.09, 2.48], "O166": [2.74, 1.52, 2.35], "O108": [3.62, -0.81, -2.12], "O193": [-2.7, 1.29, 3.35], "O190": [2.15, 4.11, -1.21], "O114": [2.9, -0.62, 4.0], "O208": [4.14, 2.44, -1.93], "O147": [2.6, 3.28, 4.32]}, "end, those over 0.1 Å from the start": {"H212": [1.14, 0.9, -0.22], "O210": [-0.1, 0.24, -0.95], "H211": [-1.0, 0.52, -0.72], "Cl209": [2.41, 1.28, -0.21], "O173": [-0.41, -2.28, 1.19], "O177": [1.74, -0.9, 1.8], "O197": [1.65, -1.99, -0.59], "O191": [-0.24, 3.15, -0.44], "O171": [-3.02, -1.19, -1.15], "Si124": [2.92, -0.15, 2.58], "O166": [2.64, 1.46, 2.64], "O108": [3.58, -0.8, -2.17], "O149": [-0.99, -2.45, 3.74], "O107": [2.22, -2.6, -3.07], "O157": [4.35, -0.4, 1.85], "O190": [2.15, 4.1, -1.27], "O114": [2.92, -0.81, 4.05], "Si99": [2.9, 3.33, -2.5], "O208": [4.21, 2.47, -2.03], "Si126": [3.53, 2.66, 3.25], "O147": [2.68, 3.4, 4.4]}}, "other_routes_in_r²SCAN": ["Its top lies 0.00 eV over the given one's, and in it Si101–O210 also breaks."], "run_times": ["r²SCAN relaxation in our DFT code (208 atoms): 37 s on 16 vCPUs (AMD EPYC).", "r²SCAN single point with a search for lower states in our DFT code, 5 runs (208 to 211 atoms): 97 to 213 s each on 16 vCPUs (AMD EPYC, AMD EPYC 9755, Intel Xeon).", "sketches of the reaction's routes from a model of springs: 4 s on 2 vCPUs (AMD EPYC).", "searches for saddles and their ends with a learned potential, and not DFT (211 atoms): 42 s on one shared H100.", "r²SCAN single point in our DFT code, 2 runs (211 atoms): 37 to 149 s each on 16 vCPUs (AMD EPYC, Intel Xeon).", "r²SCAN relaxation of a reaction's end in our DFT code, 4 runs (211 atoms): 87 to 182 s each on 16 vCPUs (AMD EPYC, Intel Xeon, Intel Xeon Platinum 8488C).", "search of the reaction's routes with the learned potential PET-MAD (211 atoms): 758 s on 16 vCPUs (AMD EPYC).", "r²SCAN elastic band in our DFT code, 2 runs (211 atoms): 1,091 to 2,586 s each on 16 vCPUs (Intel Xeon 6975P-C).", "r²SCAN relaxation of a reaction's end in our DFT code (208 atoms): 10 s on one H100.", "HSE06 relaxation in our DFT code (208 atoms): 221 s on 16 vCPUs (AMD EPYC).", "HSE06 single point with a search for lower states in our DFT code, 2 runs (208 atoms): 30 to 34 s each on one H100.", "HSE06 relaxation of a reaction's end in our DFT code (211 atoms): 262 s on 16 vCPUs (AMD EPYC).", "HSE06 relaxation of a reaction's end in our DFT code, 2 runs (208 to 211 atoms): 14 to 16 s each on one H100.", "HSE06 elastic band in our DFT code (211 atoms): 4,664 s on 32 vCPUs (Intel Xeon).", "HSE06 single point with a search for lower states in our DFT code, 3 runs (211 atoms): 430 to 1,077 s each on 32 vCPUs (AMD EPYC, Intel Xeon).", "HISS single point with a search for lower states in our DFT code, 3 runs (211 atoms): 506 to 590 s each on 32 vCPUs (AMD EPYC, Intel Xeon).", "HISS single point with a search for lower states in our DFT code (208 atoms): 58 s on one H200.", "HISS single point with a search for lower states in our DFT code (208 atoms): 44 s on one H100.", "RPBE single point with a search for lower states in our DFT code, 5 runs (208 to 211 atoms): 51 to 195 s each on 16 vCPUs (AMD EPYC, AMD EPYC 9755, Intel Xeon).", "r²SCAN+rVV10 single point with a search for lower states in our DFT code, 4 runs (208 to 211 atoms): 75 to 152 s each on 16 vCPUs (AMD EPYC, Intel Xeon 6975P-C).", "r²SCAN+rVV10 single point with a search for lower states in our DFT code (208 atoms): 10 s on one H100.", "r²SCAN displacements of hydrogen in our DFT code, 3 runs (211 atoms): 178 to 270 s each on 16 vCPUs (AMD EPYC 9755, Intel Xeon, Intel Xeon 6975P-C)."]}